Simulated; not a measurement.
{"material": "amorphous Si₀.₈Mg₀.₂O₁.₈ on 4H-SiC", "family": "amorphous insulators on GaN and silicon carbide", "design": {"channel": "4H-SiC", "host": "Si", "guest": "Mg", "share": 0.2, "nitrogen": 0}, "what": "one periodic stack of amorphous Si₀.₈Mg₀.₂O₁.₈ and 4H-SiC(0001), with two interfaces", "formula": "Mg8C120H24O84Si152", "method": "Quenched from the melt with the learned potential PET-MAD, and partly relaxed in r²SCAN with the channel's inner planes held. The barriers use this stack's line-up, HSE06 edges for the channel, and dielectric-dependent PBE0 edges for the vibrating glass. The channel is two mirrored halves, whose backs are capped with hydrogen and face each other across a gap.", "check_against_measurements": {"summary": "Barriers for holes were compared with 18 photoemission values from three groups, mostly of simple oxides on GaN. A change of insulator within one group's values was 0.63 eV off, against 1.03 eV for predicting no change, but among the metal oxides alone it was hardly better than predicting no change. Barriers for electrons failed the same check (1.6 eV off, no better than no change), and oxynitrides, the interface's own dipole and the other properties are unchecked.", "properties": {"barrier for holes": {"bar": "missed, with an error in a change of 0.63 eV, where 0.5 was allowed and predicting no change gives 1.03", "least_change_taken_as_resolved": "0.65 eV"}}, "failed": {"barrier for electrons": "an error in a change of 1.63 eV, against a bar of 0.50 and 1.60 for predicting no change"}}, "known_limit": "Against 12 measured cases on GaN and SiC, ten of this method's conduction edges were within about 0.8 eV, as often high as low. MgO's was about 3 eV too low, and that of an oxide of Al and Ti 1.5 eV too high. So a change in the barrier for electrons between insulators was no better than predicting none.", "caveats": ["By our own rule, a cell is partly crystallised if its cations' strongest Bragg peak is over half a perfect crystal's. Glassy ones have 0.15 to 0.4 of it, and some lie between.", "The hybrid's gaps of these glasses can miss those of real films by about 2 eV either way. Silica's is 9.9 eV against a measured 8.9 (Afanas'ev and Stesmans, 2000), and MgO's barriers on GaN are 2.3 eV for holes and 0.1 for electrons, against a measured 1.2 and 2.8 (Supardan and colleagues, 2019)."], "against_photoemission": "This very pair wasn't compared. In the check's SiO₂ on 4H-SiC, the insulator's conduction edge over the channel's valence edge is 0.13 eV above one group's measured value, and the barrier for holes is 0.88 eV above one group's measured value. This design may miss by another amount.", "quench_ps": 13.8, "partly_crystallised": false, "strongest_bragg_peak_of_the_cations": 0.188, "barriers_ev": {"electrons": 2.024, "holes": 3.545}, "r2scan_gap_at_one_k_point_ev": 2.921, "largest_force_left_ev_angstrom": 0.056, "structure_from_learned_potential": {"lattice_angstrom": [[9.228, 5.328, 0.0], [-9.228, 5.328, 0.0], [0.0, 0.0, 46.736]], "sites_fractional": [["Si", 0.0072, 0.513, 0.5874], ["Si", 0.174, 0.8447, 0.5881], ["Si", 0.9951, 0.0092, 0.5869], ["Si", 0.169, 0.3335, 0.5872], ["Si", 0.3418, 0.6732, 0.5878], ["Si", 0.3433, 0.168, 0.5857], ["Si", 0.5005, 0.5009, 0.5834], ["Si", 0.6668, 0.8345, 0.583], ["Si", 0.5036, 0.9997, 0.5876], ["Si", 0.6717, 0.3365, 0.5863], ["Si", 0.8299, 0.6688, 0.5868], ["Si", 0.8294, 0.1706, 0.5872], ["C", 0.1738, 0.6761, 0.5742], ["C", 0.338, 0.0018, 0.5724], ["C", 0.1704, 0.168, 0.5739], ["C", 0.3314, 0.5003, 0.5731], ["C", 0.5018, 0.8355, 0.5718], ["C", 0.5047, 0.3358, 0.5725], ["C", 0.6677, 0.6679, 0.5707], ["C", 0.8314, 0.0056, 0.5722], ["C", 0.6667, 0.1693, 0.5726], ["C", 0.8369, 0.5055, 0.5734], ["C", 0.0001, 0.8389, 0.5757], ["C", 0.0019, 0.3376, 0.575], ["Si", 0.1684, 0.669, 0.5333], ["Si", 0.3341, 0.9996, 0.5325], ["Si", 0.1673, 0.1667, 0.5328], ["Si", 0.3322, 0.5, 0.5326], ["Si", 0.4996, 0.8336, 0.5322], ["Si", 0.5009, 0.3332, 0.5322], ["Si", 0.667, 0.6667, 0.5314], ["Si", 0.8329, 0.0014, 0.5321], ["Si", 0.6664, 0.1666, 0.5326], ["Si", 0.834, 0.501, 0.5328], ["Si", 0.0001, 0.8344, 0.5335], ["Si", 0.0003, 0.3343, 0.5333], ["C", 0.1667, 0.5, 0.5191], ["C", 0.3333, 0.8333, 0.5191], ["C", 0.1667, 1.0, 0.5191], ["C", 0.3333, 0.3333, 0.5191], ["C", 0.5, 0.6667, 0.5191], ["C", 0.5, 0.1667, 0.5191], ["C", 0.6667, 0.5, 0.5191], ["C", 0.8333, 0.8333, 0.5191], ["C", 0.6667, 1.0, 0.5191], ["C", 0.8333, 0.3333, 0.5191], ["C", 0.0, 0.6667, 0.5191], ["C", 0.0, 0.1667, 0.5191], ["Si", 0.1667, 0.5, 0.4786], ["Si", 0.3333, 0.8333, 0.4786], ["Si", 0.1667, 1.0, 0.4786], ["Si", 0.3333, 0.3333, 0.4786], ["Si", 0.5, 0.6667, 0.4786], ["Si", 0.5, 0.1667, 0.4786], ["Si", 0.6667, 0.5, 0.4786], ["Si", 0.8333, 0.8333, 0.4786], ["Si", 0.6667, 1.0, 0.4786], ["Si", 0.8333, 0.3333, 0.4786], ["Si", 0.0, 0.6667, 0.4786], ["Si", 0.0, 0.1667, 0.4786], ["C", 0.1667, 0.6667, 0.4651], ["C", 0.3333, 0.0, 0.4651], ["C", 0.1667, 0.1667, 0.4651], ["C", 0.3333, 0.5, 0.4651], ["C", 0.5, 0.8333, 0.4651], ["C", 0.5, 0.3333, 0.4651], ["C", 0.6667, 0.6667, 0.4651], ["C", 0.8333, 0.0, 0.4651], ["C", 0.6667, 0.1667, 0.4651], ["C", 0.8333, 0.5, 0.4651], ["C", 0.0, 0.8333, 0.4651], ["C", 0.0, 0.3333, 0.4651], ["Si", 0.1667, 0.6667, 0.4247], ["Si", 0.3333, 0.0, 0.4247], ["Si", 0.1667, 0.1667, 0.4247], ["Si", 0.3333, 0.5, 0.4247], ["Si", 0.5, 0.8333, 0.4247], ["Si", 0.5, 0.3333, 0.4247], ["Si", 0.6667, 0.6667, 0.4247], ["Si", 0.8333, 0.0, 0.4247], ["Si", 0.6667, 0.1667, 0.4247], ["Si", 0.8333, 0.5, 0.4247], ["Si", 0.0, 0.8333, 0.4247], ["Si", 0.0, 0.3333, 0.4247], ["C", 1.0, 0.5, 0.4114], ["C", 0.1667, 0.8333, 0.4114], ["C", 0.0, 0.0, 0.4114], ["C", 0.1667, 0.3333, 0.4114], ["C", 0.3333, 0.6667, 0.4114], ["C", 0.3333, 0.1667, 0.4114], ["C", 0.5, 0.5, 0.4114], ["C", 0.6667, 0.8333, 0.4114], ["C", 0.5, 1.0, 0.4114], ["C", 0.6667, 0.3333, 0.4114], ["C", 0.8333, 0.6667, 0.4114], ["C", 0.8333, 0.1667, 0.4114], ["Si", 1.0, 0.5, 0.3709], ["Si", 0.1667, 0.8333, 0.3709], ["Si", 0.0, 0.0, 0.3709], ["Si", 0.1667, 0.3333, 0.3709], ["Si", 0.3333, 0.6667, 0.3709], ["Si", 0.3333, 0.1667, 0.3709], ["Si", 0.5, 0.5, 0.3709], ["Si", 0.6667, 0.8333, 0.3709], ["Si", 0.5, 1.0, 0.3709], ["Si", 0.6667, 0.3333, 0.3709], ["Si", 0.8333, 0.6667, 0.3709], ["Si", 0.8333, 0.1667, 0.3709], ["C", 0.1667, 0.6667, 0.3574], ["C", 0.3333, 0.0, 0.3574], ["C", 0.1667, 0.1667, 0.3574], ["C", 0.3333, 0.5, 0.3574], ["C", 0.5, 0.8333, 0.3574], ["C", 0.5, 0.3333, 0.3574], ["C", 0.6667, 0.6667, 0.3574], ["C", 0.8333, 0.0, 0.3574], ["C", 0.6667, 0.1667, 0.3574], ["C", 0.8333, 0.5, 0.3574], ["C", 0.0, 0.8333, 0.3574], ["C", 0.0, 0.3333, 0.3574], ["H", 0.1667, 0.6667, 0.3345], ["H", 0.3333, 0.0, 0.3345], ["H", 0.1667, 0.1667, 0.3345], ["H", 0.3333, 0.5, 0.3345], ["H", 0.5, 0.8333, 0.3345], ["H", 0.5, 0.3333, 0.3345], ["H", 0.6667, 0.6667, 0.3345], ["H", 0.8333, 0.0, 0.3345], ["H", 0.6667, 0.1667, 0.3345], ["H", 0.8333, 0.5, 0.3345], ["H", 0.0, 0.8333, 0.3345], ["H", 0.0, 0.3333, 0.3345], ["Si", 0.0002, 0.5019, 0.0017], ["Si", 0.1665, 0.8311, 0.0009], ["Si", 0.9965, 0.9992, 0.9992], ["Si", 0.1626, 0.3344, 0.0005], ["Si", 0.3318, 0.6677, 0.0019], ["Si", 0.3248, 0.1632, 0.9992], ["Si", 0.5023, 0.4988, 0.9985], ["Si", 0.6606, 0.831, 0.9996], ["Si", 0.4992, 0.003, 0.9994], ["Si", 0.6598, 0.3269, 0.0001], ["Si", 0.8294, 0.6666, 0.9981], ["Si", 0.8324, 0.1762, 0.9996], ["C", 0.166, 0.667, 0.0153], ["C", 0.3312, 0.0003, 0.0129], ["C", 0.1612, 0.1656, 0.0132], ["C", 0.3343, 0.5004, 0.0126], ["C", 0.4972, 0.8351, 0.0134], ["C", 0.4933, 0.3295, 0.0129], ["C", 0.6655, 0.6664, 0.0135], ["C", 0.8311, 0.0027, 0.0114], ["C", 0.664, 0.1649, 0.0142], ["C", 0.8303, 0.4998, 0.0125], ["C", 0.9983, 0.8329, 0.0122], ["C", 0.9992, 0.336, 0.0145], ["Si", 0.1666, 0.6668, 0.0548], ["Si", 0.3334, 0.0004, 0.0537], ["Si", 0.1656, 0.1663, 0.0538], ["Si", 0.334, 0.5001, 0.0536], ["Si", 0.4997, 0.8339, 0.0539], ["Si", 0.4986, 0.3327, 0.0534], ["Si", 0.6665, 0.6662, 0.0535], ["Si", 0.8332, 0.0007, 0.0531], ["Si", 0.6662, 0.1662, 0.054], ["Si", 0.8325, 0.5002, 0.0534], ["Si", 0.9993, 0.8331, 0.0534], ["Si", 0.9997, 0.3336, 0.0544], ["C", 0.1667, 0.5, 0.0672], ["C", 0.3333, 0.8333, 0.0672], ["C", 0.1667, 1.0, 0.0672], ["C", 0.3333, 0.3333, 0.0672], ["C", 0.5, 0.6667, 0.0672], ["C", 0.5, 0.1667, 0.0672], ["C", 0.6667, 0.5, 0.0672], ["C", 0.8333, 0.8333, 0.0672], ["C", 0.6667, 1.0, 0.0672], ["C", 0.8333, 0.3333, 0.0672], ["C", 0.0, 0.6667, 0.0672], ["C", 0.0, 0.1667, 0.0672], ["Si", 0.1667, 0.5, 0.1077], ["Si", 0.3333, 0.8333, 0.1077], ["Si", 0.1667, 1.0, 0.1077], ["Si", 0.3333, 0.3333, 0.1077], ["Si", 0.5, 0.6667, 0.1077], ["Si", 0.5, 0.1667, 0.1077], ["Si", 0.6667, 0.5, 0.1077], ["Si", 0.8333, 0.8333, 0.1077], ["Si", 0.6667, 1.0, 0.1077], ["Si", 0.8333, 0.3333, 0.1077], ["Si", 0.0, 0.6667, 0.1077], ["Si", 0.0, 0.1667, 0.1077], ["C", 0.1667, 0.6667, 0.1212], ["C", 0.3333, 0.0, 0.1212], ["C", 0.1667, 0.1667, 0.1212], ["C", 0.3333, 0.5, 0.1212], ["C", 0.5, 0.8333, 0.1212], ["C", 0.5, 0.3333, 0.1212], ["C", 0.6667, 0.6667, 0.1212], ["C", 0.8333, 0.0, 0.1212], ["C", 0.6667, 0.1667, 0.1212], ["C", 0.8333, 0.5, 0.1212], ["C", 0.0, 0.8333, 0.1212], ["C", 0.0, 0.3333, 0.1212], ["Si", 0.1667, 0.6667, 0.1616], ["Si", 0.3333, 0.0, 0.1616], ["Si", 0.1667, 0.1667, 0.1616], ["Si", 0.3333, 0.5, 0.1616], ["Si", 0.5, 0.8333, 0.1616], ["Si", 0.5, 0.3333, 0.1616], ["Si", 0.6667, 0.6667, 0.1616], ["Si", 0.8333, 0.0, 0.1616], ["Si", 0.6667, 0.1667, 0.1616], ["Si", 0.8333, 0.5, 0.1616], ["Si", 0.0, 0.8333, 0.1616], ["Si", 0.0, 0.3333, 0.1616], ["C", 1.0, 0.5, 0.175], ["C", 0.1667, 0.8333, 0.175], ["C", 0.0, 0.0, 0.175], ["C", 0.1667, 0.3333, 0.175], ["C", 0.3333, 0.6667, 0.175], ["C", 0.3333, 0.1667, 0.175], ["C", 0.5, 0.5, 0.175], ["C", 0.6667, 0.8333, 0.175], ["C", 0.5, 1.0, 0.175], ["C", 0.6667, 0.3333, 0.175], ["C", 0.8333, 0.6667, 0.175], ["C", 0.8333, 0.1667, 0.175], ["Si", 1.0, 0.5, 0.2155], ["Si", 0.1667, 0.8333, 0.2155], ["Si", 0.0, 0.0, 0.2155], ["Si", 0.1667, 0.3333, 0.2155], ["Si", 0.3333, 0.6667, 0.2155], ["Si", 0.3333, 0.1667, 0.2155], ["Si", 0.5, 0.5, 0.2155], ["Si", 0.6667, 0.8333, 0.2155], ["Si", 0.5, 1.0, 0.2155], ["Si", 0.6667, 0.3333, 0.2155], ["Si", 0.8333, 0.6667, 0.2155], ["Si", 0.8333, 0.1667, 0.2155], ["C", 0.1667, 0.6667, 0.229], ["C", 0.3333, 0.0, 0.229], ["C", 0.1667, 0.1667, 0.229], ["C", 0.3333, 0.5, 0.229], ["C", 0.5, 0.8333, 0.229], ["C", 0.5, 0.3333, 0.229], ["C", 0.6667, 0.6667, 0.229], ["C", 0.8333, 0.0, 0.229], ["C", 0.6667, 0.1667, 0.229], ["C", 0.8333, 0.5, 0.229], ["C", 0.0, 0.8333, 0.229], ["C", 0.0, 0.3333, 0.229], ["H", 0.1667, 0.6667, 0.2519], ["H", 0.3333, 0.0, 0.2519], ["H", 0.1667, 0.1667, 0.2519], ["H", 0.3333, 0.5, 0.2519], ["H", 0.5, 0.8333, 0.2519], ["H", 0.5, 0.3333, 0.2519], ["H", 0.6667, 0.6667, 0.2519], ["H", 0.8333, 0.0, 0.2519], ["H", 0.6667, 0.1667, 0.2519], ["H", 0.8333, 0.5, 0.2519], ["H", 0.0, 0.8333, 0.2519], ["H", 0.0, 0.3333, 0.2519], ["O", 0.7965, 0.6651, 0.6218], ["Si", 0.2065, 0.8182, 0.7355], ["O", 0.281, 0.4846, 0.9205], ["O", 0.6948, 0.0518, 0.7727], ["O", 0.8426, 0.2159, 0.9658], ["O", 0.603, 0.9121, 0.8242], ["Mg", 0.7713, 0.1215, 0.6992], ["O", 0.8825, 0.0849, 0.8309], ["O", 0.0286, 0.5228, 0.9665], ["O", 0.9983, 0.9904, 0.9624], ["Mg", 0.9346, 0.5484, 0.8928], ["Si", 0.2056, 0.2874, 0.6963], ["O", 0.3168, 0.668, 0.9657], ["O", 0.2192, 0.1502, 0.7091], ["O", 0.0027, 0.4376, 0.7387], ["Si", 0.3319, 0.0883, 0.7044], ["Si", 0.6474, 0.6612, 0.6319], ["O", 0.5118, 0.9902, 0.6216], ["Mg", 0.457, 0.6201, 0.9416], ["O", 0.2425, 0.0631, 0.8697], ["Si", 0.169, 0.6639, 0.9531], ["O", 0.3352, 0.019, 0.6728], ["O", 0.1985, 0.393, 0.7207], ["O", 0.3676, 0.6782, 0.6218], ["O", 0.6246, 0.3696, 0.8093], ["O", 0.0158, 0.544, 0.6214], ["O", 0.1713, 0.3201, 0.6236], ["O", 0.8601, 0.5804, 0.7225], ["O", 0.196, 0.4863, 0.8249], ["O", 0.308, 0.9918, 0.8167], ["Si", 0.7639, 0.6536, 0.8454], ["O", 0.2605, 0.8456, 0.8811], ["O", 0.369, 0.1624, 0.6201], ["O", 0.7503, 0.3001, 0.7186], ["O", 0.0546, 0.2171, 0.6749], ["O", 0.7815, 0.8131, 0.8429], ["O", 0.3997, 0.7013, 0.8798], ["Si", 0.0035, 0.1007, 0.8072], ["O", 0.4965, 0.8778, 0.9193], ["Si", 0.1456, 0.3401, 0.9311], ["Si", 0.2468, 0.691, 0.8874], ["O", 0.1603, 0.0791, 0.6531], ["O", 0.6815, 0.939, 0.8755], ["O", 0.6698, 0.4525, 0.6799], ["Mg", 0.542, 0.5247, 0.6921], ["O", 0.498, 0.0113, 0.9646], ["Si", 0.2579, 0.0872, 0.8356], ["O", 0.5762, 0.6649, 0.6614], ["O", 0.9224, 0.0054, 0.7788], ["O", 0.178, 0.5583, 0.6674], ["Si", 0.2605, 0.8474, 0.7979], ["Si", 0.7207, 0.8307, 0.7017], ["O", 0.8219, 0.6688, 0.9627], ["Si", 0.2434, 0.4267, 0.7972], ["Si", 0.5314, 0.0363, 0.9307], ["Si", 0.7992, 0.4756, 0.8043], ["O", 0.2884, 0.1384, 0.9644], ["O", 0.1057, 0.5726, 0.8675], ["Si", 0.76, 0.2698, 0.6425], ["O", 0.649, 0.313, 0.9663], ["Mg", 0.317, 0.5176, 0.649], ["O", 0.1118, 0.2608, 0.7948], ["O", 0.164, 0.7119, 0.8187], ["Si", 0.5735, 0.9035, 0.7903], ["Si", 0.1506, 0.0727, 0.9426], ["O", 0.9895, 0.3198, 0.9203], ["Si", 0.2697, 0.9858, 0.8963], ["Si", 0.5587, 0.8114, 0.8953], ["Si", 0.2709, 0.0284, 0.642], ["Si", 0.1768, 0.5127, 0.7384], ["Si", 0.7738, 0.9583, 0.7617], ["O", 0.5875, 0.5361, 0.8441], ["O", 0.1576, 0.6544, 0.9185], ["O", 0.8519, 0.7972, 0.6916], ["O", 0.5114, 0.5126, 0.6182], ["O", 0.3433, 0.392, 0.6771], ["O", 0.8958, 0.3781, 0.6625], ["O", 0.9849, 0.6548, 0.6704], ["O", 0.5985, 0.6907, 0.7168], ["O", 0.1509, 0.3305, 0.9662], ["O", 0.1447, 0.9521, 0.9203], ["Mg", 0.6852, 0.4761, 0.945], ["O", 0.694, 0.1483, 0.9209], ["O", 0.8224, 0.4281, 0.9238], ["O", 0.1911, 0.8788, 0.6231], ["O", 0.9224, 0.4529, 0.8223], ["O", 0.8169, 0.1807, 0.6227], ["O", 0.085, 0.8201, 0.7152], ["O", 0.172, 0.8079, 0.9657], ["O", 0.6874, 0.3356, 0.6213], ["O", 0.6679, 0.8158, 0.618], ["O", 0.6886, 0.9334, 0.6796], ["O", 0.4865, 0.2331, 0.7086], ["Si", 0.0829, 0.1665, 0.6432], ["O", 0.3774, 0.2554, 0.8346], ["Si", 0.0923, 0.552, 0.8318], ["O", 0.6519, 0.1859, 0.6704], ["Si", 0.8573, 0.4456, 0.7383], ["O", 0.8142, 0.4498, 0.7709], ["O", 0.6456, 0.8194, 0.9655], ["O", 0.34, 0.9784, 0.7277], ["O", 0.5156, 0.5005, 0.9636], ["O", 0.1022, 0.0461, 0.8225], ["Si", 0.8349, 0.2878, 0.9349], ["Mg", 0.5438, 0.8565, 0.6457], ["Mg", 0.7888, 0.814, 0.9421], ["O", 0.8308, 0.6334, 0.8148], ["O", 0.6241, 0.7253, 0.9124], ["O", 0.4224, 0.0758, 0.9133], ["O", 0.6374, 0.8075, 0.7748], ["O", 0.2419, 0.5186, 0.7699], ["O", 0.8414, 0.6302, 0.8722], ["Si", 0.9369, 0.7089, 0.6985], ["O", 0.971, 0.0476, 0.6203], ["O", 0.4049, 0.4473, 0.8], ["Si", 0.7411, 0.939, 0.8434], ["O", 0.4067, 0.854, 0.786], ["Si", 0.6408, 0.3052, 0.693], ["Si", 0.501, 0.4055, 0.8215], ["Si", 0.0321, 0.5435, 0.6565], ["O", 0.2343, 0.6822, 0.7294], ["O", 0.7987, 0.9728, 0.7272], ["O", 0.1457, 0.1911, 0.9221], ["O", 0.1661, 0.8221, 0.7691]]}, "structure_after_r2scan": {"lattice_angstrom": [[9.228, 5.328, 0.0], [-9.228, 5.328, 0.0], [0.0, 0.0, 46.736]], "sites_fractional": [["Si", 0.0065, 0.5095, 0.5875], ["Si", 0.1728, 0.8419, 0.5879], ["Si", 0.9951, 0.006, 0.5866], ["Si", 0.168, 0.3304, 0.5871], ["Si", 0.3411, 0.6711, 0.5882], ["Si", 0.342, 0.1658, 0.5856], ["Si", 0.4999, 0.4989, 0.5837], ["Si", 0.6667, 0.8323, 0.5833], ["Si", 0.5029, 0.9981, 0.5874], ["Si", 0.6713, 0.334, 0.5863], ["Si", 0.83, 0.6664, 0.5867], ["Si", 0.829, 0.1679, 0.5869], ["C", 0.1729, 0.6735, 0.5744], ["C", 0.3371, 0.9999, 0.5723], ["C", 0.1699, 0.166, 0.5738], ["C", 0.3309, 0.4983, 0.5734], ["C", 0.5017, 0.8336, 0.572], ["C", 0.5042, 0.3342, 0.5728], ["C", 0.6672, 0.666, 0.5709], ["C", 0.8312, 0.0031, 0.5723], ["C", 0.6663, 0.1674, 0.5726], ["C", 0.8367, 0.5032, 0.5736], ["C", 0.9996, 0.8365, 0.5755], ["C", 0.0017, 0.3354, 0.5751], ["Si", 0.1685, 0.6686, 0.5333], ["Si", 0.3341, 0.9993, 0.5325], ["Si", 0.1673, 0.1663, 0.5328], ["Si", 0.3321, 0.4996, 0.5327], ["Si", 0.4996, 0.8334, 0.5323], ["Si", 0.501, 0.3329, 0.5323], ["Si", 0.6668, 0.6663, 0.5315], ["Si", 0.8325, 0.0008, 0.5321], ["Si", 0.6662, 0.1663, 0.5326], ["Si", 0.8339, 0.5006, 0.5329], ["Si", 0.9999, 0.8339, 0.5334], ["Si", 0.0002, 0.3338, 0.5333], ["C", 0.1667, 0.5, 0.5191], ["C", 0.3333, 0.8333, 0.5191], ["C", 0.1667, 1.0, 0.5191], ["C", 0.3333, 0.3333, 0.5191], ["C", 0.5, 0.6667, 0.5191], ["C", 0.5, 0.1667, 0.5191], ["C", 0.6667, 0.5, 0.5191], ["C", 0.8333, 0.8333, 0.5191], ["C", 0.6667, 1.0, 0.5191], ["C", 0.8333, 0.3333, 0.5191], ["C", 0.0, 0.6667, 0.5191], ["C", 0.0, 0.1667, 0.5191], ["Si", 0.1667, 0.5, 0.4786], ["Si", 0.3333, 0.8333, 0.4786], ["Si", 0.1667, 1.0, 0.4786], ["Si", 0.3333, 0.3333, 0.4786], ["Si", 0.5, 0.6667, 0.4786], ["Si", 0.5, 0.1667, 0.4786], ["Si", 0.6667, 0.5, 0.4786], ["Si", 0.8333, 0.8333, 0.4786], ["Si", 0.6667, 1.0, 0.4786], ["Si", 0.8333, 0.3333, 0.4786], ["Si", 0.0, 0.6667, 0.4786], ["Si", 0.0, 0.1667, 0.4786], ["C", 0.1667, 0.6667, 0.4651], ["C", 0.3333, 0.0, 0.4651], ["C", 0.1667, 0.1667, 0.4651], ["C", 0.3333, 0.5, 0.4651], ["C", 0.5, 0.8333, 0.4651], ["C", 0.5, 0.3333, 0.4651], ["C", 0.6667, 0.6667, 0.4651], ["C", 0.8333, 0.0, 0.4651], ["C", 0.6667, 0.1667, 0.4651], ["C", 0.8333, 0.5, 0.4651], ["C", 0.0, 0.8333, 0.4651], ["C", 0.0, 0.3333, 0.4651], ["Si", 0.1667, 0.6667, 0.4247], ["Si", 0.3333, 0.0, 0.4247], ["Si", 0.1667, 0.1667, 0.4247], ["Si", 0.3333, 0.5, 0.4247], ["Si", 0.5, 0.8333, 0.4247], ["Si", 0.5, 0.3333, 0.4247], ["Si", 0.6667, 0.6667, 0.4247], ["Si", 0.8333, 0.0, 0.4247], ["Si", 0.6667, 0.1667, 0.4247], ["Si", 0.8333, 0.5, 0.4247], ["Si", 0.0, 0.8333, 0.4247], ["Si", 0.0, 0.3333, 0.4247], ["C", 1.0, 0.5, 0.4114], ["C", 0.1667, 0.8333, 0.4114], ["C", 0.0, 0.0, 0.4114], ["C", 0.1667, 0.3333, 0.4114], ["C", 0.3333, 0.6667, 0.4114], ["C", 0.3333, 0.1667, 0.4114], ["C", 0.5, 0.5, 0.4114], ["C", 0.6667, 0.8333, 0.4114], ["C", 0.5, 1.0, 0.4114], ["C", 0.6667, 0.3333, 0.4114], ["C", 0.8333, 0.6667, 0.4114], ["C", 0.8333, 0.1667, 0.4114], ["Si", 1.0, 0.5, 0.3709], ["Si", 0.1667, 0.8333, 0.3709], ["Si", 0.0, 0.0, 0.3709], ["Si", 0.1667, 0.3333, 0.3709], ["Si", 0.3333, 0.6667, 0.3709], ["Si", 0.3333, 0.1667, 0.3709], ["Si", 0.5, 0.5, 0.3709], ["Si", 0.6667, 0.8333, 0.3709], ["Si", 0.5, 1.0, 0.3709], ["Si", 0.6667, 0.3333, 0.3709], ["Si", 0.8333, 0.6667, 0.3709], ["Si", 0.8333, 0.1667, 0.3709], ["C", 0.1667, 0.6667, 0.3574], ["C", 0.3333, 0.0, 0.3574], ["C", 0.1667, 0.1667, 0.3574], ["C", 0.3333, 0.5, 0.3574], ["C", 0.5, 0.8333, 0.3574], ["C", 0.5, 0.3333, 0.3574], ["C", 0.6667, 0.6667, 0.3574], ["C", 0.8333, 0.0, 0.3574], ["C", 0.6667, 0.1667, 0.3574], ["C", 0.8333, 0.5, 0.3574], ["C", 0.0, 0.8333, 0.3574], ["C", 0.0, 0.3333, 0.3574], ["H", 0.1667, 0.6667, 0.3345], ["H", 0.3333, 0.0, 0.3345], ["H", 0.1667, 0.1667, 0.3345], ["H", 0.3333, 0.5, 0.3345], ["H", 0.5, 0.8333, 0.3345], ["H", 0.5, 0.3333, 0.3345], ["H", 0.6667, 0.6667, 0.3345], ["H", 0.8333, 0.0, 0.3345], ["H", 0.6667, 0.1667, 0.3345], ["H", 0.8333, 0.5, 0.3345], ["H", 0.0, 0.8333, 0.3345], ["H", 0.0, 0.3333, 0.3345], ["Si", 0.9994, 0.4995, 0.0019], ["Si", 0.1663, 0.8294, 0.0008], ["Si", 0.9977, 0.9983, 0.9992], ["Si", 0.1632, 0.3333, 0.0004], ["Si", 0.3315, 0.6662, 0.0021], ["Si", 0.3258, 0.1618, 0.9992], ["Si", 0.5017, 0.4971, 0.9987], ["Si", 0.6607, 0.8291, 0.9996], ["Si", 0.5, 0.0009, 0.9995], ["Si", 0.6594, 0.3251, 0.0001], ["Si", 0.8293, 0.6643, 0.9984], ["Si", 0.8326, 0.1739, 0.9998], ["C", 0.1656, 0.6655, 0.0153], ["C", 0.3317, 0.9986, 0.0127], ["C", 0.1622, 0.1649, 0.0131], ["C", 0.3339, 0.4992, 0.0127], ["C", 0.4975, 0.8335, 0.0134], ["C", 0.4935, 0.3283, 0.013], ["C", 0.6656, 0.665, 0.0135], ["C", 0.8315, 0.0011, 0.0112], ["C", 0.6643, 0.1634, 0.0142], ["C", 0.83, 0.4979, 0.0126], ["C", 0.9986, 0.8318, 0.0121], ["C", 0.9995, 0.3341, 0.0145], ["Si", 0.1666, 0.6665, 0.0548], ["Si", 0.3334, 0.0, 0.0536], ["Si", 0.1657, 0.1662, 0.0537], ["Si", 0.3339, 0.4998, 0.0536], ["Si", 0.4998, 0.8336, 0.0539], ["Si", 0.4984, 0.3322, 0.0534], ["Si", 0.6664, 0.6659, 0.0535], ["Si", 0.8332, 0.0003, 0.053], ["Si", 0.6661, 0.1658, 0.054], ["Si", 0.8323, 0.4997, 0.0534], ["Si", 0.9994, 0.8328, 0.0534], ["Si", 0.9998, 0.3333, 0.0543], ["C", 0.1667, 0.5, 0.0672], ["C", 0.3333, 0.8333, 0.0672], ["C", 0.1667, 1.0, 0.0672], ["C", 0.3333, 0.3333, 0.0672], ["C", 0.5, 0.6667, 0.0672], ["C", 0.5, 0.1667, 0.0672], ["C", 0.6667, 0.5, 0.0672], ["C", 0.8333, 0.8333, 0.0672], ["C", 0.6667, 1.0, 0.0672], ["C", 0.8333, 0.3333, 0.0672], ["C", 0.0, 0.6667, 0.0672], ["C", 0.0, 0.1667, 0.0672], ["Si", 0.1667, 0.5, 0.1077], ["Si", 0.3333, 0.8333, 0.1077], ["Si", 0.1667, 1.0, 0.1077], ["Si", 0.3333, 0.3333, 0.1077], ["Si", 0.5, 0.6667, 0.1077], ["Si", 0.5, 0.1667, 0.1077], ["Si", 0.6667, 0.5, 0.1077], ["Si", 0.8333, 0.8333, 0.1077], ["Si", 0.6667, 1.0, 0.1077], ["Si", 0.8333, 0.3333, 0.1077], ["Si", 0.0, 0.6667, 0.1077], ["Si", 0.0, 0.1667, 0.1077], ["C", 0.1667, 0.6667, 0.1212], ["C", 0.3333, 0.0, 0.1212], ["C", 0.1667, 0.1667, 0.1212], ["C", 0.3333, 0.5, 0.1212], ["C", 0.5, 0.8333, 0.1212], ["C", 0.5, 0.3333, 0.1212], ["C", 0.6667, 0.6667, 0.1212], ["C", 0.8333, 0.0, 0.1212], ["C", 0.6667, 0.1667, 0.1212], ["C", 0.8333, 0.5, 0.1212], ["C", 0.0, 0.8333, 0.1212], ["C", 0.0, 0.3333, 0.1212], ["Si", 0.1667, 0.6667, 0.1616], ["Si", 0.3333, 0.0, 0.1616], ["Si", 0.1667, 0.1667, 0.1616], ["Si", 0.3333, 0.5, 0.1616], ["Si", 0.5, 0.8333, 0.1616], ["Si", 0.5, 0.3333, 0.1616], ["Si", 0.6667, 0.6667, 0.1616], ["Si", 0.8333, 0.0, 0.1616], ["Si", 0.6667, 0.1667, 0.1616], ["Si", 0.8333, 0.5, 0.1616], ["Si", 0.0, 0.8333, 0.1616], ["Si", 0.0, 0.3333, 0.1616], ["C", 1.0, 0.5, 0.175], ["C", 0.1667, 0.8333, 0.175], ["C", 0.0, 0.0, 0.175], ["C", 0.1667, 0.3333, 0.175], ["C", 0.3333, 0.6667, 0.175], ["C", 0.3333, 0.1667, 0.175], ["C", 0.5, 0.5, 0.175], ["C", 0.6667, 0.8333, 0.175], ["C", 0.5, 1.0, 0.175], ["C", 0.6667, 0.3333, 0.175], ["C", 0.8333, 0.6667, 0.175], ["C", 0.8333, 0.1667, 0.175], ["Si", 1.0, 0.5, 0.2155], ["Si", 0.1667, 0.8333, 0.2155], ["Si", 0.0, 0.0, 0.2155], ["Si", 0.1667, 0.3333, 0.2155], ["Si", 0.3333, 0.6667, 0.2155], ["Si", 0.3333, 0.1667, 0.2155], ["Si", 0.5, 0.5, 0.2155], ["Si", 0.6667, 0.8333, 0.2155], ["Si", 0.5, 1.0, 0.2155], ["Si", 0.6667, 0.3333, 0.2155], ["Si", 0.8333, 0.6667, 0.2155], ["Si", 0.8333, 0.1667, 0.2155], ["C", 0.1667, 0.6667, 0.229], ["C", 0.3333, 0.0, 0.229], ["C", 0.1667, 0.1667, 0.229], ["C", 0.3333, 0.5, 0.229], ["C", 0.5, 0.8333, 0.229], ["C", 0.5, 0.3333, 0.229], ["C", 0.6667, 0.6667, 0.229], ["C", 0.8333, 0.0, 0.229], ["C", 0.6667, 0.1667, 0.229], ["C", 0.8333, 0.5, 0.229], ["C", 0.0, 0.8333, 0.229], ["C", 0.0, 0.3333, 0.229], ["H", 0.1667, 0.6667, 0.2519], ["H", 0.3333, 0.0, 0.2519], ["H", 0.1667, 0.1667, 0.2519], ["H", 0.3333, 0.5, 0.2519], ["H", 0.5, 0.8333, 0.2519], ["H", 0.5, 0.3333, 0.2519], ["H", 0.6667, 0.6667, 0.2519], ["H", 0.8333, 0.0, 0.2519], ["H", 0.6667, 0.1667, 0.2519], ["H", 0.8333, 0.5, 0.2519], ["H", 0.0, 0.8333, 0.2519], ["H", 0.0, 0.3333, 0.2519], ["O", 0.7965, 0.6612, 0.6217], ["Si", 0.2075, 0.8054, 0.7354], ["O", 0.2822, 0.4869, 0.9201], ["O", 0.6951, 0.0358, 0.7728], ["O", 0.8423, 0.2114, 0.9659], ["O", 0.6077, 0.8937, 0.824], ["Mg", 0.7885, 0.1187, 0.6971], ["O", 0.8875, 0.0717, 0.8308], ["O", 0.0267, 0.5187, 0.9668], ["O", 0.0013, 0.9898, 0.9622], ["Mg", 0.9408, 0.5388, 0.8937], ["Si", 0.2061, 0.2762, 0.6962], ["O", 0.3156, 0.6657, 0.9659], ["O", 0.2217, 0.1405, 0.7093], ["O", 0.005, 0.4269, 0.7391], ["Si", 0.3334, 0.0773, 0.7042], ["Si", 0.649, 0.6584, 0.6322], ["O", 0.5099, 0.9895, 0.6216], ["Mg", 0.4607, 0.6232, 0.9424], ["O", 0.2453, 0.0487, 0.869], ["Si", 0.1668, 0.6595, 0.9535], ["O", 0.3363, 0.0114, 0.6723], ["O", 0.1978, 0.3787, 0.721], ["O", 0.367, 0.6756, 0.6224], ["O", 0.6286, 0.3584, 0.8099], ["O", 0.0161, 0.5348, 0.6217], ["O", 0.1708, 0.3142, 0.6238], ["O", 0.8589, 0.5677, 0.7232], ["O", 0.2004, 0.4763, 0.825], ["O", 0.3144, 0.9792, 0.8165], ["Si", 0.7682, 0.6409, 0.8459], ["O", 0.2608, 0.832, 0.8821], ["O", 0.3665, 0.1594, 0.6201], ["O", 0.7537, 0.2887, 0.7186], ["O", 0.0523, 0.2061, 0.6753], ["O", 0.7874, 0.8012, 0.8442], ["O", 0.4044, 0.6944, 0.8791], ["Si", 0.0079, 0.088, 0.8069], ["O", 0.4997, 0.8685, 0.9191], ["Si", 0.1492, 0.3394, 0.931], ["Si", 0.2497, 0.6777, 0.8883], ["O", 0.162, 0.0741, 0.6537], ["O", 0.6864, 0.9315, 0.8753], ["O", 0.6692, 0.4402, 0.6807], ["Mg", 0.542, 0.5143, 0.6923], ["O", 0.5005, 0.0046, 0.9645], ["Si", 0.2615, 0.0734, 0.835], ["O", 0.5827, 0.6587, 0.6623], ["O", 0.9261, 0.9965, 0.7783], ["O", 0.1756, 0.544, 0.6678], ["Si", 0.2645, 0.8335, 0.7981], ["Si", 0.7187, 0.8185, 0.7012], ["O", 0.8212, 0.6644, 0.963], ["Si", 0.2479, 0.4159, 0.7975], ["Si", 0.534, 0.0273, 0.9307], ["Si", 0.803, 0.4637, 0.8047], ["O", 0.2906, 0.1359, 0.9643], ["O", 0.1098, 0.56, 0.868], ["Si", 0.7569, 0.2612, 0.6421], ["O", 0.646, 0.3094, 0.9663], ["Mg", 0.3181, 0.5102, 0.6485], ["O", 0.1184, 0.2494, 0.7955], ["O", 0.1649, 0.6992, 0.8188], ["Si", 0.5766, 0.8864, 0.7903], ["Si", 0.1541, 0.0711, 0.9424], ["O", 0.9909, 0.3148, 0.9204], ["Si", 0.2709, 0.9745, 0.8964], ["Si", 0.5627, 0.8033, 0.8949], ["Si", 0.2717, 0.0234, 0.6417], ["Si", 0.1788, 0.5006, 0.7384], ["Si", 0.7763, 0.9456, 0.7612], ["O", 0.5917, 0.5237, 0.8447], ["O", 0.1538, 0.6447, 0.9188], ["O", 0.8505, 0.7834, 0.6921], ["O", 0.51, 0.5116, 0.6186], ["O", 0.3427, 0.3824, 0.6769], ["O", 0.8936, 0.3664, 0.6625], ["O", 0.9838, 0.642, 0.6708], ["O", 0.5958, 0.6812, 0.717], ["O", 0.154, 0.3314, 0.966], ["O", 0.1475, 0.9503, 0.92], ["Mg", 0.6834, 0.4725, 0.945], ["O", 0.6962, 0.1402, 0.9207], ["O", 0.8211, 0.4201, 0.924], ["O", 0.1894, 0.8742, 0.6229], ["O", 0.9257, 0.4407, 0.8228], ["O", 0.8148, 0.1735, 0.6225], ["O", 0.0831, 0.8053, 0.7158], ["O", 0.1695, 0.8038, 0.9656], ["O", 0.6868, 0.331, 0.6215], ["O", 0.6668, 0.8121, 0.6185], ["O", 0.6917, 0.9257, 0.6793], ["O", 0.4888, 0.2194, 0.7094], ["Si", 0.0836, 0.1597, 0.6431], ["O", 0.3796, 0.242, 0.8339], ["Si", 0.0958, 0.5402, 0.8323], ["O", 0.6518, 0.1754, 0.6703], ["Si", 0.8587, 0.4335, 0.7386], ["O", 0.8172, 0.437, 0.7714], ["O", 0.6456, 0.8149, 0.9653], ["O", 0.3398, 0.9645, 0.7269], ["O", 0.5135, 0.4977, 0.9638], ["O", 0.1059, 0.0306, 0.8216], ["Si", 0.8355, 0.2812, 0.9349], ["Mg", 0.5429, 0.856, 0.6453], ["Mg", 0.7911, 0.8099, 0.9424], ["O", 0.834, 0.6215, 0.8151], ["O", 0.6279, 0.7182, 0.9123], ["O", 0.4241, 0.0647, 0.9131], ["O", 0.6431, 0.7932, 0.7745], ["O", 0.2444, 0.5047, 0.7698], ["O", 0.8459, 0.6171, 0.8725], ["Si", 0.9351, 0.6953, 0.6989], ["O", 0.9727, 0.041, 0.6203], ["O", 0.4102, 0.439, 0.8006], ["Si", 0.7463, 0.9265, 0.8435], ["O", 0.4091, 0.8353, 0.7866], ["Si", 0.6421, 0.2929, 0.6934], ["Si", 0.5046, 0.3941, 0.8219], ["Si", 0.031, 0.5315, 0.6566], ["O", 0.2371, 0.6702, 0.7296], ["O", 0.801, 0.9607, 0.7267], ["O", 0.1533, 0.1924, 0.9221], ["O", 0.1715, 0.811, 0.7692]]}, "definitions": "The barrier for holes is the channel's valence edge less the insulator's, and that for electrons is the insulator's conduction edge less the channel's. By our own rule, the glass's valence edge passes over one filled level for every 20 anions, which in oxides usually puts it 0.2 to 0.7 eV under the highest, and with nitrogen can put it further. Its conduction edge passes over up to as many empty levels that are spread over fewer than ten atoms.", "run_times": ["r²SCAN and HSE06 on the channel's crystal (8 atoms): 8 s on 16 vCPUs (Intel Xeon).", "melt, quench and vibrations of the glass with PET-MAD, 6 runs (112 atoms): 4,597 to 8,632 s each on 4 vCPUs (AMD EPYC).", "r²SCAN relaxation of the glass in the DFT code, 6 runs (112 atoms): 106 to 1,488 s each on 16 vCPUs (AMD EPYC, Intel Xeon).", "levels of the glass in the DFT code, once with HSE06 and twice with dielectric-dependent PBE0, 6 runs (112 atoms): 199 to 477 s each on 16 vCPUs (AMD EPYC, Intel Xeon).", "melt and quench of the insulator on the channel with PET-MAD, 10 runs (292 atoms): 1,307 to 2,851 s each on 16 vCPUs (AMD EPYC).", "r²SCAN relaxation of the stack in the DFT code, 10 runs (388 atoms): 196 to 830 s each on 16 vCPUs (AMD EPYC, Intel Xeon)."]}